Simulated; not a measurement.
{"series": "Ag on Ga's site in different crystals", "what_changes": "the host, in order of its band gap", "about": "These values are gathered from the members' own records, and the series may have further members that aren't given here. A pair of members is compared in the methods that have both. The methods disagree on it if two put it in opposite orders, each by more than any stated margin, and it's otherwise too close to tell if one is within that margin. Signs are counted likewise. A percentage is null where the mean size is within the margin. Agreement between methods doesn't show that they're right.", "quantities": [{"quantity": "the donor level, at which it stops being positive, in eV below the conduction-band bottom", "methods_and_checks": ["Each member is one guest atom in a supercell at one k-point, corrected for the cell's size, and usually by a larger cell in r²SCAN, which in narrow gaps has four. With VASP its structures were searched for in PBEsol and relaxed in r²SCAN, with rVV10 where that is named. The hybrids HSE06 and DD-RSH-CAM, in our DFT code, start mainly from those and from each other's, and r²SCAN's levels are set against HSE06's band edges, so the three aren't independent. Spin–orbit coupling is left out. Where an element has several sites, members may be on different ones. A value that isn't settled is left out, and the members' own records have further doubts. On 104 measured levels r²SCAN was 14% of the gap off on average, which passed our mark. It missed on 3d metals on a site and in Ge. On 105 measured levels HSE06 was 13% of the gap off on average, which passed our mark. It missed on 3d metals on a site, on interstitials and in Ge. On 98 measured levels DD-RSH-CAM was 16% of the gap off on average, which passed our mark. It missed on 3d metals on a site, on interstitials, in Ge, on single acceptors, on interstitial hydrogen and on 3d metals. The tests of the method as it's run here weren't blind: the calculation, and our rules for which values count, were refined after results on those cases had been seen, though nothing was fitted to them. In earlier blind tests against measurement, all three passed our mark on hydrogen and missed it on single donors, and r²SCAN passed it on 3d metals and missed it on single acceptors. A level in the gap is never negative, so the tally of signs says nothing here."], "members": [{"member": "GaSb (F-43m)", "note": "None is counted, though there may be one, in each method."}, {"member": "GaAlSb2 (P-4m2)", "note": "None was found in each method."}, {"member": "GaAs (F-43m)", "note": "None was found in r²SCAN. None is counted, though there may be one, in HSE06 and DD-RSH-CAM."}, {"member": "Ga7AlAs8 (F-43m)", "note": "None was found in r²SCAN. None is counted, though there may be one, in HSE06 and DD-RSH-CAM."}, {"member": "Ga3AlAs4 (P-43m)", "note": "None was found in r²SCAN and HSE06.", "DD-RSH-CAM": 1.89}, {"member": "GaAlAs2 (P-4m2)", "note": "None is counted, though there may be one, in r²SCAN.", "HSE06": 1.83, "DD-RSH-CAM": 1.92}, {"member": "ZnInGaO4 (R3m)", "note": "None is counted, though there may be one, in each method."}, {"member": "GaP (F-43m)", "note": "None is counted, though there may be one, in r²SCAN and DD-RSH-CAM. It isn't settled in HSE06. In DD-RSH-CAM a state came from a start with a further trapped hole, which r²SCAN wasn't given."}, {"member": "Ga3AlP4 (P-43m)", "r²SCAN": 2.18, "HSE06": 2.26, "DD-RSH-CAM": 2.24}, {"member": "GaAl3P4 (P-43m)", "r²SCAN": 2.06, "HSE06": 2.15, "DD-RSH-CAM": 2.17}, {"member": "GaN (P6_3mc)", "r²SCAN": 2.37, "HSE06": 2.52, "DD-RSH-CAM": 2.47}, {"member": "Ga2O3 (R-3c)", "r²SCAN": 3.05, "HSE06": 3.4, "DD-RSH-CAM": 4.24}, {"member": "GaAl7N8 (Cm)", "note": "None is counted, though there may be one, in r²SCAN. In HSE06 and DD-RSH-CAM a state came from a start with a further trapped hole, which r²SCAN wasn't given.", "HSE06": 4.29, "DD-RSH-CAM": 4.41}], "agreement": {"margin": 0.05, "all methods": {"on_each_member's_sign": {"agree": 6, "disagree": 0}, "on_each_pair's_order": {"agree": 15, "disagree": 0}}, "HSE06 against DD-RSH-CAM": {"on_each_member's_sign": {"agree": 6, "disagree": 0}, "on_each_pair's_order": {"agree": 15, "disagree": 0}, "mean_difference": -0.167, "mean_absolute_difference_as_percent_of_the_mean_size": 6.5, "mean_absolute_difference_in_changes_between_members_as_percent_of_their_mean_size": 26.2}, "r²SCAN against DD-RSH-CAM": {"on_each_member's_sign": {"agree": 4, "disagree": 0}, "on_each_pair's_order": {"agree": 6, "disagree": 0}, "mean_difference": -0.365, "mean_absolute_difference_as_percent_of_the_mean_size": 13.1, "mean_absolute_difference_in_changes_between_members_as_percent_of_their_mean_size": 52.8}}}, {"quantity": "the acceptor level, at which it turns negative, in eV above the valence-band top", "methods_and_checks": ["Each member is one guest atom in a supercell at one k-point, corrected for the cell's size, and usually by a larger cell in r²SCAN, which in narrow gaps has four. With VASP its structures were searched for in PBEsol and relaxed in r²SCAN, with rVV10 where that is named. The hybrids HSE06 and DD-RSH-CAM, in our DFT code, start mainly from those and from each other's, and r²SCAN's levels are set against HSE06's band edges, so the three aren't independent. Spin–orbit coupling is left out. Where an element has several sites, members may be on different ones. A value that isn't settled is left out, and the members' own records have further doubts. On 104 measured levels r²SCAN was 14% of the gap off on average, which passed our mark. It missed on 3d metals on a site and in Ge. On 105 measured levels HSE06 was 13% of the gap off on average, which passed our mark. It missed on 3d metals on a site, on interstitials and in Ge. On 98 measured levels DD-RSH-CAM was 16% of the gap off on average, which passed our mark. It missed on 3d metals on a site, on interstitials, in Ge, on single acceptors, on interstitial hydrogen and on 3d metals. The tests of the method as it's run here weren't blind: the calculation, and our rules for which values count, were refined after results on those cases had been seen, though nothing was fitted to them. In earlier blind tests against measurement, all three passed our mark on hydrogen and missed it on single donors, and r²SCAN passed it on 3d metals and missed it on single acceptors. A level in the gap is never negative, so the tally of signs says nothing here."], "members": [{"member": "GaSb (F-43m)", "note": "A spread carrier makes it less sure in HSE06 and DD-RSH-CAM.", "r²SCAN+rVV10": 0.16, "HSE06": 0.19, "DD-RSH-CAM": 0.24}, {"member": "GaAlSb2 (P-4m2)", "note": "It is probably shallower than is given in r²SCAN+rVV10. A spread carrier makes it less sure in HSE06 and DD-RSH-CAM.", "r²SCAN+rVV10": 0.13, "HSE06": 0.2, "DD-RSH-CAM": 0.25}, {"member": "GaAs (F-43m)", "note": "A spread carrier makes it less sure in HSE06 and DD-RSH-CAM.", "r²SCAN": 0.36, "HSE06": 0.31, "DD-RSH-CAM": 0.37}, {"member": "Ga7AlAs8 (F-43m)", "note": "A spread carrier makes it less sure in HSE06 and DD-RSH-CAM.", "r²SCAN": 0.24, "HSE06": 0.34, "DD-RSH-CAM": 0.4}, {"member": "Ga3AlAs4 (P-43m)", "r²SCAN": 0.42, "HSE06": 0.38, "DD-RSH-CAM": 0.43}, {"member": "GaAlAs2 (P-4m2)", "r²SCAN": 0.33, "HSE06": 0.45, "DD-RSH-CAM": 0.52}, {"member": "ZnInGaO4 (R3m)", "r²SCAN": 2.0, "HSE06": 1.76, "DD-RSH-CAM": 2.44}, {"member": "GaP (F-43m)", "note": "It isn't settled in r²SCAN. In DD-RSH-CAM a state came from a start with a further trapped hole, which r²SCAN wasn't given.", "HSE06": 0.51, "DD-RSH-CAM": 0.6}, {"member": "Ga3AlP4 (P-43m)", "note": "It isn't settled in r²SCAN.", "HSE06": 0.58, "DD-RSH-CAM": 0.67}, {"member": "GaAl3P4 (P-43m)", "note": "It isn't settled in r²SCAN.", "HSE06": 0.7, "DD-RSH-CAM": 0.82}, {"member": "GaN (P6_3mc)", "note": "It isn't settled in r²SCAN.", "HSE06": 1.23, "DD-RSH-CAM": 1.61}, {"member": "Ga2O3 (R-3c)", "r²SCAN": 2.78, "HSE06": 2.4, "DD-RSH-CAM": 3.04}, {"member": "GaAl7N8 (Cm)", "note": "It isn't settled in r²SCAN. In HSE06 and DD-RSH-CAM a state came from a start with a further trapped hole, which r²SCAN wasn't given.", "HSE06": 1.73, "DD-RSH-CAM": 2.3}], "agreement": {"margin": 0.05, "all methods": {"on_each_member's_sign": {"agree": 13, "disagree": 0}, "on_each_pair's_order": {"agree": 72, "disagree": 1, "too_close_to_tell": 5}}, "DD-RSH-CAM against HSE06": {"on_each_member's_sign": {"agree": 13, "disagree": 0}, "on_each_pair's_order": {"agree": 74, "disagree": 0, "too_close_to_tell": 4}, "mean_difference": 0.224, "mean_absolute_difference_as_percent_of_the_mean_size": 27.0, "mean_absolute_difference_in_changes_between_members_as_percent_of_their_mean_size": 32.8}, "r²SCAN against HSE06": {"on_each_member's_sign": {"agree": 6, "disagree": 0}, "on_each_pair's_order": {"agree": 11, "disagree": 1, "too_close_to_tell": 3}, "mean_difference": 0.0817, "mean_absolute_difference_as_percent_of_the_mean_size": 16.5, "mean_absolute_difference_in_changes_between_members_as_percent_of_their_mean_size": 23.9}, "r²SCAN+rVV10 against HSE06": {"on_each_member's_sign": {"agree": 2, "disagree": 0}, "on_each_pair's_order": {"agree": 0, "disagree": 0, "too_close_to_tell": 1}, "mean_difference": -0.05, "mean_absolute_difference_as_percent_of_the_mean_size": 25.6, "mean_absolute_difference_in_changes_between_members_as_percent_of_their_mean_size": null}}}, {"quantity": "formation energy from the elements at 0 K, with the Fermi level in mid-gap, in eV", "methods_and_checks": ["The guest comes from its element at 0 K, and any atom that it replaces returns to its own, so no compound limits their chemical potentials. The Fermi level is in the middle of HSE06's gap, and each method has its own lowest charge there. The elements have r²SCAN's structures and magnetic orders in each method, but for weak moments and moves worth under 0.05 eV, and any change that r²SCAN found in a larger supercell is added in each. Unless it's noted otherwise, the r²SCAN and rev-vdW-DF2 values are VASP's, shifted by our DFT code's difference from it on single points in r²SCAN. The HSE06 value comes from the same code and supercells as its levels, with no dispersion forces. The rev-vdW-DF2 value comes from single points in VASP on r²SCAN's structures and spins, at each charge within 0.5 eV of the lowest in r²SCAN. HSE06's and rev-vdW-DF2's formation energies haven't been checked against measurements."], "members": [{"member": "GaSb (F-43m)", "r²SCAN+rVV10": 1.55, "HSE06": 1.48, "rev-vdW-DF2": 1.35}, {"member": "GaAlSb2 (P-4m2)", "r²SCAN+rVV10": 1.77, "HSE06": 1.64, "rev-vdW-DF2": 1.58}, {"member": "GaAs (F-43m)", "note": "The charge in mid-gap is −2 in r²SCAN, −1 in HSE06, −2 in rev-vdW-DF2.", "r²SCAN": 2.35, "HSE06": 2.4, "rev-vdW-DF2": 2.18}, {"member": "Ga7AlAs8 (F-43m)", "note": "The charge in mid-gap is −2 in r²SCAN, −1 in HSE06, −2 in rev-vdW-DF2.", "r²SCAN": 2.34, "HSE06": 2.4, "rev-vdW-DF2": 2.18}, {"member": "Ga3AlAs4 (P-43m)", "note": "The charge in mid-gap is −2 in r²SCAN, −2 in HSE06, −1 in rev-vdW-DF2.", "r²SCAN": 2.27, "HSE06": 2.33, "rev-vdW-DF2": 2.09}, {"member": "GaAlAs2 (P-4m2)", "note": "The charge in mid-gap is −2 in r²SCAN, −2 in HSE06, −1 in rev-vdW-DF2.", "r²SCAN": 2.33, "HSE06": 2.36, "rev-vdW-DF2": 2.16}, {"member": "ZnInGaO4 (R3m)", "r²SCAN": 5.74, "HSE06": 6.23, "rev-vdW-DF2": 5.47}, {"member": "GaP (F-43m)", "note": "In DD-RSH-CAM a state came from a start with a further trapped hole, which r²SCAN wasn't given.", "r²SCAN": 2.41}, {"member": "Ga3AlP4 (P-43m)", "note": "The charge in mid-gap is −1 in r²SCAN, −2 in HSE06.", "r²SCAN": 2.56, "HSE06": 2.6}, {"member": "GaAl3P4 (P-43m)", "r²SCAN": 2.78, "HSE06": 2.92}, {"member": "GaN (P6_3mc)", "r²SCAN": 5.89, "HSE06": 6.21}, {"member": "Ga2O3 (R-3c)", "r²SCAN": 6.25, "HSE06": 6.76, "rev-vdW-DF2": 6.12}, {"member": "GaAl7N8 (Cm)", "note": "The charge in mid-gap is −1 in r²SCAN, −2 in HSE06. In HSE06 and DD-RSH-CAM a state came from a start with a further trapped hole, which r²SCAN wasn't given.", "r²SCAN": 5.51, "HSE06": 5.64}], "agreement": {"margin": 0.1, "all methods": {"on_each_member's_sign": {"agree": 12, "disagree": 0}, "on_each_pair's_order": {"agree": 51, "disagree": 0, "too_close_to_tell": 7}}, "r²SCAN against HSE06": {"on_each_member's_sign": {"agree": 10, "disagree": 0}, "on_each_pair's_order": {"agree": 38, "disagree": 0, "too_close_to_tell": 7}, "mean_difference": -0.183, "mean_absolute_difference_as_percent_of_the_mean_size": 4.6, "mean_absolute_difference_in_changes_between_members_as_percent_of_their_mean_size": 9.5}, "rev-vdW-DF2 against HSE06": {"on_each_member's_sign": {"agree": 8, "disagree": 0}, "on_each_pair's_order": {"agree": 22, "disagree": 0, "too_close_to_tell": 6}, "mean_difference": -0.309, "mean_absolute_difference_as_percent_of_the_mean_size": 9.6, "mean_absolute_difference_in_changes_between_members_as_percent_of_their_mean_size": 12.6}, "r²SCAN+rVV10 against HSE06": {"on_each_member's_sign": {"agree": 2, "disagree": 0}, "on_each_pair's_order": {"agree": 1, "disagree": 0}, "mean_difference": 0.1, "mean_absolute_difference_as_percent_of_the_mean_size": 6.4, "mean_absolute_difference_in_changes_between_members_as_percent_of_their_mean_size": 37.5}}}]}